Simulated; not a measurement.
{"formula": "TiWCr", "space_group": "I4mm", "property": "magnetocrystalline anisotropy and orbital moments", "method": {"name": "r²SCAN with spin–orbit coupling, in the projected form, by second variation, summed by tetrahedra", "program": "dft", "known_error": "On 20 ferromagnetic metals in our tests, given their measured structures and orders, it had the measured easy direction for 16 and the anisotropy constant within a factor of two for 10, but another order can reverse its sign. r²SCAN has no unique form for spins that can tilt. On 60 random magnets with small cells, in the DFT code but with smearing, older PAW data and coarser k-meshes, the spin–orbit part in its multicollinear form, which we trust less, differed from the projected form's by a median of 21%, and had the other sign for 6. In the projected form, second variation came within 10% of self-consistent runs for 56 of the 58 of those that had both."}, "notes": ["With so heavy an element, second variation can be a third off a self-consistent result.", "The anisotropy is for 0 K, and includes the dipolar energy. We haven't tested the orbital moments against measurements.", "The remaining notes are on the crystal's structure and ground state.", "r²SCAN puts the magnetic metals Cr, Fe and Co too low in energy beside many of their compounds, so one that has been made can seem unstable, most of all where that element is among its competing phases."], "caution": "The crystal's structure or ground state is in some doubt; see the notes after the results.", "values": {"anisotropy_constant_MJ_per_m3": 0.37, "anisotropy_energy_meV_per_magnetic_atom": 0.1, "easy_axis": "c", "direction_is_clear_of_the_k_point_error": true, "spin_magnetisation_T": 0.06, "orbital_moments_μB": {"spins along c": {"Ti": -0.005, "W": -0.016, "Cr": 0.018}, "spins along a": {"Ti": 0.0, "W": -0.011, "Cr": 0.0}}}, "structure": {"cell": {"a": 3.042, "c": 9.393}, "sites": [["Ti", "2a", 0, 0, 0], ["W", "2a", 0, 0, 0.3141], ["Cr", "2a", 0, 0, 0.6682]], "relaxed_in": "r²SCAN", "starting_structure": "a calculated one from the Alexandria database"}, "ground_state": {"method": "r²SCAN", "program": "dft", "energy_above_hull_meV_per_atom": 122, "magnetic_order": "ferromagnetic", "kind_of_order_is_decided_in_this_method": false}, "notes_on_the_results": {"notes": ["Spin–orbit coupling is added to the collinear state by second variation. In r²SCAN the spin moments within atomic spheres are Ti −0.05, W −0.07, Cr 0.34 μB.", "The easy axis is c. Spins at right angles to it, along a, cost 0.101 meV per magnetic atom more, so K = 0.374 MJ/m³, to within about 0.120 from the k-points and how they are summed.", "In meV per magnetic atom, the energy along a less that along c is made of +0.098 from spin–orbit coupling in second variation with smearing, +0.004 from removing the smearing and −0.001 from the dipolar fields between the atoms (without a sample's shape). Half the change in each element's spin–orbit energy is Ti −0.009, W +0.210, Cr −0.010. That splits what two elements cause together equally between them, and would add up to the first part if second order were exact. Here the shares add up to +0.192, which is far from it, so they are at best a rough guide to which element causes the anisotropy.", "Orbital moments are means over a site's atoms, projected on orthogonalised (Löwdin) atomic orbitals, in second variation, and positive where parallel to the atom's spin.", "The anisotropy field 2|K|/M would be 16.7 T and the hardness 12.21, but no field, magnetic hardness or energy product is given as a value where μ₀M is under 0.2 T.", "The dipolar part is summed over the spin density of the run without spin–orbit coupling. It leaves out each atom's field on itself, taking an atom to be all the points that lie nearest to it.", "In its projected form, r²SCAN sees the spin density only along the direction that is being tested, so a tilt of the spins away from that direction has no exchange field.", "By the DFT code's own check, second variation's spin–orbit part may be off even in sign, through terms of higher order in the coupling or too coarse a k-mesh.", "The finest k-mesh has 23,328 points. The directions' energies are summed on it by tetrahedra, which have no smearing but converge more slowly with the k-mesh. The density, the spin and orbital moments and the elements' shares have a Gaussian smearing of 0.1 eV. The PAW data and the cutoff, of 528 eV, are the defaults of the DFT code.", "The remaining notes are on the crystal's structure and ground state.", "The magnetic order is undecided, since the lowest states are too close to rank with confidence. DFT often gives a metal weak moments that the real one lacks, so this one's may not be real."]}, "run_times": {"this_property": ["r²SCAN single point (3 atoms, 864 k-points, spin-polarised): 19 s on 4 vCPUs (Intel Xeon).", "NumPy and SciPy, dipolar sum over the spin density: 1 s on 4 vCPUs (Intel Xeon).", "r²SCAN single point with force-theorem magnetic anisotropy, continued from the converged state, 2 runs (3 atoms, 864 k-points, spin-polarised): 2.0 min (6,912-point k-mesh for the non-self-consistent bands) and 7.3 min (23,328-point k-mesh for the non-self-consistent bands) on 4 vCPUs (Intel Xeon).", "Together these used 39 vCPU-minutes."]}}